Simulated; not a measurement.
{"formula": "Rh5CuAl6", "space_group": "Immm", "property": "Bader charges", "method": {"name": "r²SCAN, with Bader's analysis of the density", "program": "our DFT code", "known_error": "In our tests on over 100 crystals, our DFT code's and VASP's mean charges of an element differed by 0.01 e in the median, and by about 0.3 e at most, in perchlorates, where our DFT code's match a calculation with all the electrons."}, "notes": ["Sites are numbered by element in the order of the structure's list, and are given only where an element's atoms differ by 0.05 e or more.", "A Bader charge is not an oxidation state: in a salt it's usually smaller, and in an alloy it also counts how the atoms share the space.", "Our own script averages the atoms' charges, and gives any maximum of the density on a bond between two like atoms of a non-metal or metalloid to those atoms.", "Electrons between the atoms, as in an electride, count as an atom's unless the density has a maximum there."], "structure": {"cell": {"a": 4.238, "b": 5.857, "c": 12.768}, "sites": [["Rh", "2a", 0, 0, 0], ["Rh", "4i", 0, 0, 0.3319], ["Rh", "4j", 0.5, 0, 0.1639], ["Cu", "2d", 0.5, 0, 0.5], ["Al", "4h", 0, 0.2466, 0.5], ["Al", "8l", 0, 0.2513, 0.167]], "relaxed_in": "r²SCAN", "starting_structure": "a calculated one from the Alexandria database"}, "values": {"mean_charges_e": {"Rh": -2.25, "Cu": -0.88, "Al": 2.02}, "charges_of_unlike_sites_e": {"Rh1": -2.27, "Rh2": -2.41, "Rh3": -2.09}, "mean_basin_volumes_Å3": {"Rh": 22.2, "Cu": 15.3, "Al": 5.3}}, "ground_state": {"method": "r²SCAN", "program": "our DFT code", "energy_above_hull_meV_per_atom": 35, "magnetic_order": "none"}, "run_times": {"this_property": ["Our DFT code, r²SCAN single point with Bader charges (12 atoms, 540 k-points): 47 s on 4 vCPUs (AMD EPYC)."]}}